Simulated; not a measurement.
{"formula": "Ra2VSi2O8", "space_group": "P4bm", "property": "orbital make-up of the electronic states", "method": {"name": "r²SCAN+U (U = 1 eV on V), with Löwdin's projections of the states", "program": "our DFT code", "known_error": "In our tests on eleven compounds of Cr to Ni, VASP's U, which acts on other orbitals than our DFT code's, gave the d states 1 to 9 points more of the valence edge, in one made the lowest empty state another band's, and moved the d states' centre up by up to 0.4 eV and the anion's p down by up to 0.6 in the five where those were compared, while another choice of orbitals often changes a share by 10 to 60% of itself."}, "notes": ["Our DFT code projects the states on free atoms' orbitals, made orthogonal by Löwdin's method, and our own script averages over energy, so counts and shares are approximate.", "A shell's centre is the mean energy of the middle 80% of its filled states, over all its element's atoms, and its marks are the means around their 10% and 90% points. Its count includes its share of the bonds, so a formally empty shell has one too.", "What a shell has below the lowest energy that is counted, as in the 2s bands of N, O and F, is left out, so its count can be short.", "Energies are from the valence-band top, and states are counted down to −12 eV. A shell may have gaps between its marks, so its centre is a mean and needn't be a level. Weight in a distant band can pull a mark far out, and the centre too.", "The U lowers the filled states of the shell that it acts on and raises the empty ones, so these figures depend on its size.", "The shares of the highest filled and the lowest empty state are means over any states that are degenerate with them. Those within 0.3 eV can differ, since a flatter band nearby can outweigh that state.", "The rest of the states lies in shells that aren't named, such as most elements' outer s, or in no orbital, as between the atoms. Most metals' empty p shells aren't projected on, so their neighbours' counts and shares take in part of that weight.", "The empty d shell of Ra is projected on for the shares, and not for the counts.", "The d shell of Ra is wide enough to take in part of the neighbours' states, so its weight in the filled states can be too high.", "The values leave out spin–orbit coupling.", "The remaining notes are on the crystal's structure and ground state.", "Nearly all the compounds of Ra from which the hull is built are copies of like elements' compounds, so a missing competing phase is likelier than usual.", "r²SCAN+U can choose the wrong magnetic order, or give one to a crystal that really has none.", "A U can give moments to a compound with one d electron that really has none, as it does the metal SrVO₃, and VO₂, whose ions really pair."], "caution": "The crystal's structure or ground state is in some doubt; see the notes after the results.", "values": {"filled_shells": {"V 3d": {"electrons_per_atom": 3.0, "centre_eV": -3.53, "lower_mark_eV": -5.9, "upper_mark_eV": -0.1}, "Si 3p": {"electrons_per_atom": 0.9, "centre_eV": -5.39, "lower_mark_eV": -8.4, "upper_mark_eV": -3.0}, "O 2p": {"electrons_per_atom": 5.2, "centre_eV": -3.78, "lower_mark_eV": -6.8, "upper_mark_eV": -2.0}}, "shares_within_0.3_eV_of_the_valence_band_top_percent": {"V 3d": 72, "O 2p": 24, "Ra 6d": 1, "Si 3p": 1, "the rest": 2}, "shares_within_0.3_eV_of_the_conduction_band_bottom_percent": {"V 3d": 72, "O 2p": 22, "Ra 6d": 2, "the rest": 5}, "shares_of_the_highest_filled_state_percent": {"V 3d": 69, "O 2p": 28, "Ra 6d": 1, "Si 3p": 1, "the rest": 2}, "shares_of_the_lowest_empty_state_percent": {"V 3d": 72, "O 2p": 21, "Ra 6d": 2, "the rest": 5}}, "structure": {"cell": {"a": 8.566, "c": 5.381}, "sites": [["Ra", "4c", 0.1719, 0.6719, 0], ["V", "2a", 0, 0, 0.466], ["Si", "4c", 0.3709, 0.8709, 0.4819], ["O", "2a", 0, 0, 0.7684], ["O", "2b", 0.5, 0, 0.3735], ["O", "4c", 0.372, 0.872, 0.7781], ["O", "8d", 0.0766, 0.2062, 0.3555]], "relaxed_in": "r²SCAN+U (U = 1 eV on V)", "starting_structure": "a guess, made by putting other elements into another crystal's structure, with its cell estimated from like compounds, by learned potentials and a fit to DFT's volumes"}, "ground_state": {"method": "r²SCAN+U", "program": "our DFT code", "energy_above_hull_meV_per_atom": 0, "magnetic_order": "antiferromagnetic", "kind_of_order_is_decided_in_this_method": false}, "notes_on_the_results": {"notes": ["The remaining notes are on the crystal's structure and ground state.", "The magnetic order is undecided, since the lowest states are too close to rank with confidence.", "The gap depends on the order: in r²SCAN+U and on the same k-points, another state, with a net moment of 1.0 μB per formula unit, has a gap that is 0.11 eV narrower.", "The electrons with a U may settle in several states, and this is the lowest that a search found in this cell."]}, "run_times": {"this_property": ["Our DFT code, r²SCAN+U single point with density of states, 2 runs (26 atoms, 45 k-points, 539-point k-mesh for the density of states, spin-polarised): 2.5 to 4.5 min each on 16 vCPUs (Intel Xeon).", "Of these, the runs added for the analysis of the shells (methods run: r²SCAN+U) used 71 vCPU-minutes.", "Of these, the runs added for the analysis of the band edges (methods run: r²SCAN+U) used 41 vCPU-minutes.", "A calculation may also rest on runs that weren't added for it."]}}